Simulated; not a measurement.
{"formula": "Ca5Al2Sb", "space_group": "I4/mcm", "property": "magnetic moments under pressure", "method": {"name": "r²SCAN, from cells of slightly less and more volume with the shape and atoms relaxed, at 0 K", "program": "dft", "known_error": "In our tests of r²SCAN on three strongly magnetic metals, the net moment's fall with pressure was within 12% of the measured one in two of them, but three times too small in YFe₂, and in 29 crystals whose d ln m/d ln V was 1 or more, another meta-GGA found no magnetic order in half, and typically differed by a factor of two in the rest."}, "notes": ["The values leave out spin–orbit coupling."], "caution": "The crystal's structure or ground state is in some doubt; see the notes after the results.", "structure": {"cell": {"a": 8.199, "c": 14.563}, "sites": [["Ca", "4c", 0, 0, 0], ["Ca", "16l", 0.1743, 0.6743, 0.1416], ["Al", "8h", 0.3871, 0.8871, 0], ["Sb", "4a", 0, 0, 0.25]], "relaxed_in": "r²SCAN", "starting_structure": "a calculated one from the Alexandria database"}, "values": {"log_moment_slope_with_log_volume": -0.04, "hydrostatic_bulk_modulus_GPa": 32.1}, "ground_state": {"method": "r²SCAN", "program": "dft", "energy_above_hull_meV_per_atom": 38, "magnetic_order": "ferromagnetic", "kind_of_order_is_decided_in_this_method": false}, "notes_on_the_results": {"notes": ["With 2% less and more volume (steps of 0.02 in ln V), and the shape and atoms relaxed, in the same magnetic order, the pressure changes by +0.66 and −0.62 GPa, which is a bulk modulus of 32.1 GPa. Each 1% of volume changes a by 0.23% and c by 0.54%.", "The integral of the spin density's size, which is 0.25 μB per atom, changes by −0.04% when squeezed and by −0.19% when stretched, so d ln m/d ln V is −0.04. The net moment changes by +0.001 and −0.005 μB per formula unit.", "The remaining notes are on the crystal's structure and ground state.", "The magnetic order is undecided, since the lowest states are too close to rank with confidence. DFT often gives a metal weak moments that the real one lacks, so this one's may not be real."]}, "run_times": {"this_property": ["r²SCAN relaxation in a fixed cell, 5 runs (16 atoms, 200 k-points, spin-polarised): from 36 s (1 step) to 62 s (3 steps) on 16 vCPUs, summing to 3.9 min."]}}